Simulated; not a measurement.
{"formula": "Tl3CeSb2Se6", "space_group": "C2/m", "property": "Mössbauer parameters", "of": {"nucleus": "121Sb"}, "method": {"name": "r²SCAN+rVV10", "program": "dft", "known_error": "In our tests its isomer shifts missed 16 measured ones by 0.5 mm/s on average, and its quadrupole couplings missed 83 measured ones of various elements, three of them Sb's, by 10% in the median."}, "notes": ["The parameters are for atoms at rest. Velocities are for the γ ray of 37.13 keV. The coupling is eQVzz, for the ground level's tabulated quadrupole moment Q of −543 mb (Stone, IAEA, INDC(NDS)-0833, 2021).", "The hyperfine field rests on the calculated magnetic order, leaves out its orbital and dipolar parts, and isn't given as a value. At Sb in Pd₂MnSb it was 15% too large (Phys. Rev. C 13, OSTI 7362589).", "The isomer shift is against InSb, from the density at the nucleus by a straight line that is fitted to the measured shifts of 16 sites. In our tests that line put InSb itself at +0.47 mm/s, and not at zero. How well it ranks similar crystals hasn't been tested.", "Spin–orbit coupling is left out, which can move the gradients at and beside Tl, Ce and Sb. In our tests it moved some heavy elements' by next to nothing, and Bi's in Bi₂Se₃ by over half.", "The gradients are those of the magnetic state, whose order, uneven filling of the orbitals or slight distortion can give a site a gradient or an asymmetry that the structure's symmetry forbids.", "The remaining notes are on the crystal's structure and ground state.", "r²SCAN leaves the 4f electron of trivalent Ce at the Fermi level, which can make an insulator a metal. A partly filled 4f shell has several states in r²SCAN, and a calculation can end in one that is up to 0.1 eV per atom above the lowest.", "The ground state's two gaps alone don't show whether spin–orbit coupling has inverted the bands.", "Beside the open 4f shell of trivalent Ce, Eu or Yb, the gap in r²SCAN+rVV10 usually opens at the 4f levels, and was 4 to 8 times too narrow in our tests on five oxides.", "With spin–orbit coupling a gap in r²SCAN+rVV10 is usually too narrow, unless the bands are inverted, so it needn't be nearer the real one than the gap without.", "r²SCAN+rVV10 can choose the wrong magnetic order, or give one to a crystal that really has none."], "caution": "The crystal's structure or ground state is in some doubt; see the notes after the results.", "structure": {"cell": {"a": 7.329, "b": 12.662, "c": 7.928, "beta": 107.86}, "sites": [["Tl", "2a", 0, 0, 0], ["Tl", "4g", 0, 0.3366, 0], ["Ce", "2d", 0, 0.5, 0.5], ["Sb", "4h", 0, 0.1663, 0.5], ["Se", "4i", 0.2266, 0, 0.7087], ["Se", "8j", 0.2428, 0.3292, 0.714]], "relaxed_in": "r²SCAN+rVV10", "starting_structure": "a calculated one from the Alexandria database"}, "values": {"sites": {"Sb": {"isomer_shift_mm_per_s": -7.86, "quadrupole_coupling_mm_per_s": 0.91, "Vzz_1e21_V_per_m2": -2.07, "asymmetry": 0.26, "Vzz_axis": "at 55° to its shortest bond (to Se)", "contact_hyperfine_field_T": null}}}, "ground_state": {"method": "r²SCAN+rVV10", "program": "dft", "energy_above_hull_meV_per_atom": 8, "magnetic_order": "ferromagnetic", "kind_of_order_is_decided_in_this_method": false}, "notes_on_the_results": {"notes": ["At Sb the calculation gives a contact hyperfine field of −2.4 T, counted as positive along the crystal's net spin moment.", "By Löwdin's projections, Sb's valence shell holds 1.94 s and 2.38 p electrons, of which the p orbital along the axis of Vzz holds 0.80 electrons, and the two across it 0.79 each on average. These counts move charge from anions to cations, so they compare only between sites with like neighbours, and to about 0.03 electron. In our tests an imbalance of under 0.2 electron followed the gradient poorly. In a few test crystals an s electron was worth about −19 mm/s of shift, and a p electron +1.", "The remaining notes are on the crystal's structure and ground state.", "The magnetic order is undecided, since the lowest states are too close to rank with confidence. The spins lie 7.3 Å or more apart and hardly couple, so they would be paramagnetic at all but the lowest temperatures."]}, "run_times": {"this_property": ["r²SCAN+rVV10 single point with electric field gradients (12 atoms, 120 k-points, spin-polarised): 55 s on 16 vCPUs (Intel Xeon).", "r²SCAN+rVV10 single point (12 atoms, 120 k-points, spin-polarised): 60 s on 16 vCPUs (Intel Xeon).", "Together these used 31 vCPU-minutes."]}}